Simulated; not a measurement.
{"formula": "C10H14ClN5O4", "space_group": "P2_1/m", "property": "band gap", "method": {"name": "HSE06, without phonons or spin–orbit coupling, but for the values that name the coupling", "program": "dft", "known_error": ""}, "notes": ["Coordinates of k are in the reciprocal axes of the conventional cell."], "values": {"band_gap_eV": 3.93, "gap_type": "indirect", "valence_top_at": "Γ", "conduction_bottom_at": "zone-boundary point k = (0, 0, 0.5)", "least_direct_gap_eV": 4.02, "least_direct_gap_at": "zone-boundary point k = (0, 0, 0.5)", "band_gap_with_spin_orbit_eV": 3.93}, "structure": {"cell": {"a": 5.051, "b": 22.676, "c": 5.728, "beta": 109.98}, "sites": [["C", "4f", 0.0748, 0.0194, 0.4461], ["C", "4f", 0.2722, 0.0991, 0.3603], ["C", "4f", 0.2146, 0.6423, 0.1249], ["C", "4f", 0.3254, 0.0532, 0.2283], ["C", "4f", 0.327, 0.695, 0.0246], ["H", "2e", 0.7777, 0.25, 0.7357], ["H", "2e", 1.0115, 0.25, 1.029], ["H", "4f", 0.043, 0.1039, 0.6142], ["H", "4f", 0.2213, 0.539, 0.2109], ["H", "4f", 0.3263, 0.1455, 0.3671], ["H", "4f", 0.2772, 0.6916, 0.824], ["H", "4f", 0.4393, 0.0531, 0.0995], ["H", "4f", 0.4444, 0.197, 0.8873], ["O", "4f", 0.0455, 0.6521, 0.2376], ["O", "4f", 0.3045, 0.5925, 0.0886], ["N", "2e", 0.7984, 0.25, 0.9207], ["N", "4f", 0.116, 0.0772, 0.4936], ["N", "4f", 0.2011, 0.0041, 0.2836], ["Cl", "2e", 0.3396, 0.25, 0.3822]], "relaxed_in": "r²SCAN+rVV10", "starting_structure": "a measured one from the Crystallography Open Database"}, "ground_state": {"method": "r²SCAN+rVV10", "program": "dft", "energy_above_hull_meV_per_atom": 163, "band_gap_eV": 3.19, "magnetic_order": "none"}, "notes_on_the_results": {"notes": ["Spin–orbit coupling doesn't change the gap in r²SCAN on this structure, and so is taken not to change HSE06's.", "The remaining notes are on the crystal's structure and ground state.", "Its volume ends 7% smaller than in the measured structure from which it began. The calculation leaves out thermal and zero-point expansion."]}, "run_times": {"this_property": ["HSE06 single point with band energies (68 atoms, 12 k-points, bands at 6 k-points): 18 s on 32 vCPUs (AMD EPYC).", "r²SCAN single point, 2 runs (68 atoms): 12 s (20 k-points) and 16 s (60 k-points) on 16 vCPUs.", "r²SCAN single point with band energies, 2 runs (68 atoms, 20 k-points): 17 s (bands at 79 k-points) and 19 s (bands at 21 k-points) on 16 vCPUs.", "r²SCAN+SOC single point with band energies (68 atoms, 20 k-points, with a search for the band edges over many further k-points): 20 s on 16 vCPUs (AMD EPYC).", "Together these used 32 vCPU-minutes.", "Of these, the runs added for a study of the band edges with spin–orbit coupling (methods run: r²SCAN, r²SCAN+SOC) used 22 vCPU-minutes.", "A calculation may also rest on runs that weren't added for it."]}}